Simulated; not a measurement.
{"formula": "Na2HgI4", "space_group": "Fd-3m", "property": "electric field gradients and quadrupole couplings", "method": {"name": "r²SCAN+rVV10", "program": "dft", "known_error": "In our tests on 74 crystals, 83 quadrupole couplings of various elements lay typically 10% from the measured ones, and within 25% four times in five, though small ones can be far off."}, "notes": ["The gradients are for atoms at rest. Vzz is the tensor's principal value of largest size. A coupling is the size of eQVzz/h, for the isotope's tabulated quadrupole moment Q (Stone, IAEA, INDC(NDS)-0833, 2021).", "Spin–orbit coupling is left out, which can move the gradients at and beside Hg and I. In our tests it moved some heavy elements' by next to nothing, and Bi's in Bi₂Se₃ by over half.", "The remaining notes are on the crystal's structure and ground state.", "The gap of a halide in r²SCAN+rVV10 is typically 25 to 35% too narrow, by our tests.", "With spin–orbit coupling a gap in r²SCAN+rVV10 is usually too narrow, so it needn't be nearer the real one than the gap without."], "values": {"sites": {"Na": {"Vzz_1e21_V_per_m2": 0.22, "asymmetry": 0.0, "isotope": "23Na", "quadrupole_coupling_size_MHz": 0.554, "highest_NQR_line_MHz": 0.277}, "Hg": {"Vzz_1e21_V_per_m2": 0.0}, "I": {"Vzz_1e21_V_per_m2": 46.7, "asymmetry": 0.0, "Vzz_axis": "along ⟨111⟩ (towards a neighbouring Hg)", "isotope": "127I", "quadrupole_coupling_size_MHz": 778, "highest_NQR_line_MHz": 233}}}, "structure": {"origin_choice": 2, "cell": {"a": 12.772}, "sites": [["Na", "16c", 0, 0, 0], ["Hg", "8b", 0.375, 0.375, 0.375], ["I", "32e", 0.2472, 0.2472, 0.2472]], "relaxed_in": "r²SCAN+rVV10", "starting_structure": "a calculated one from the Alexandria database"}, "ground_state": {"method": "r²SCAN+rVV10", "program": "dft", "energy_above_hull_meV_per_atom": 31, "magnetic_order": "none"}, "notes_on_the_results": {"notes": ["Among the atoms of I, Vzz lies along 4 different directions.", "By Löwdin's projections, I's p orbital along the axis of Vzz holds 1.71 electrons, and the two across it 1.94 each on average. These counts move charge from anions to cations, so they compare only between sites with like neighbours, and to about 0.03 electron. In our tests such counts followed large changes of a gradient, but not always those of about 10%."]}, "run_times": {"this_property": ["r²SCAN+rVV10 single point with electric field gradients (14 atoms, 4×4×4 k-mesh): 41 s on 4 vCPUs (Intel Xeon).", "r²SCAN+rVV10 single point (14 atoms, 4×4×4 k-mesh): 58 s on 4 vCPUs (Intel Xeon).", "Together these used 6.6 vCPU-minutes."]}}